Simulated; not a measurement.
{"formula": "Sc8C3OSe4", "space_group": "R-3m", "property": "optical response and colour of a metal", "method": {"name": "r²SCAN", "program": "dft", "known_error": "In our tests on 21 metals, its reflectance near 633 nm missed the measured one by 4 percentage points in the median, but by 19 to 28 in copper, TiN and AuAl₂, and in an earlier test by 38 in VN."}, "notes": ["The spectrum is that of independent particles, without local fields or spin–orbit coupling. The free electrons' damping isn't calculated, but taken as 0.1 eV. The transitions between bands are smeared by 0.1 eV, and their lifetimes, which would smooth peaks and dips, are left out.", "A reflectance is a flat surface's at normal incidence, and the colour is that of its mirror reflection in daylight. They and ε are means over polarisations. The film is free-standing and has that mean ε, and the sunlight is AM1.5G. The sphere is far smaller than the wavelength, and a value for a range is a mean over photon energy.", "The lowest plasmon is taken as the first energy at which ε₁ rises through zero with an ε₂ under 2, or under 5 if that zero is sharp. The strongest peak of energy loss can lie far higher."], "structure": {"cell": {"a": 6.982, "c": 18.235}, "sites": [["Sc", "6c", 0, 0, 0.2337], ["Sc", "18h", 0.1624, 0.8376, 0.1008], ["C", "9d", 0.5, 0, 0.5], ["O", "3b", 0, 0, 0.5], ["Se", "3a", 0, 0, 0], ["Se", "9e", 0.5, 0, 0]], "relaxed_in": "r²SCAN", "starting_structure": "a calculated one from the Alexandria database"}, "values": {"unscreened_plasma_energy_of_free_electrons_eV": 3.22, "least_unscreened_plasma_energy_over_polarisations_eV": 2.46, "polarisation_of_plasmon_and_onset": "across c", "lowest_plasmon_eV": 1.14, "interband_onset_eV": null, "width_of_clear_window_above_plasmon_eV": 0.29, "reflectance_percent": {"450 nm": 33, "550 nm": 36, "633 nm": 32, "650 nm": 31}, "permittivity_at_633_nm": {"ε1": 11, "ε2": 5.1}, "interband_ε2": {"0.5 eV": 3.7, "0.75 eV": 1.2, "1 eV": 0.6, "1.25 eV": 0.62, "1.5 eV": 1.6, "2 eV": 5.3, "3 eV": 7.5, "5 eV": 9.8}, "colour_CIELAB": {"L*": 66, "a*": -5, "b*": 2, "C*": 5}, "sunlight_absorbed_by_an_opaque_piece_percent": 65, "daylight_through_a_10_nm_film_percent": 43, "width_of_hyperbolic_range_eV": 0.25, "absorption_of_a_small_sphere_in_water_um2_per_um3": {"400 to 700 nm": 11, "700 to 1350 nm": 8.2}, "mean_interband_ε2_from_800_to_2500_nm": 1.1}, "ground_state": {"method": "r²SCAN", "program": "dft", "energy_above_hull_meV_per_atom": 35, "magnetic_order": "none"}, "notes_on_the_results": {"notes": ["The free electrons' plasma energy is 3.22 eV (3.5 across c and 2.5 along c). The plasmon is given for light polarised across c, where the crystal conducts best. With the transitions between bands, the lowest plasmon lies at 1.14 eV, where that polarisation's ε₁ rises through zero and ε₂, with the free electrons' part, is 1.3. By axis, the lowest plasmons are: 1.14 eV across c and 0.77 eV along c.", "Up to 8 eV, the mean ε₂ of the transitions between bands has local peaks of 10 at 2.5 eV and 9.9 at 5.0 eV. For light polarised across c, the ε₂ of the transitions between bands is already over 1 at 0.3 eV, the lowest energy that is looked at, so no onset is given. But it falls under 1 higher up. Counting only energies below 5 eV, it stays there longest from 0.91 eV, and that stretch ends at 1.43 eV. It stays under 1 from the plasmon up to 1.43 eV, which is a clear window of 0.29 eV.", "At 633 nm, depending on the polarisation, it reflects 30% across c and 35% along c, a contrast of 5 points.", "Between 0.5 and 5 eV, a small sphere of it in water absorbs with its most prominent peak at 1.02 eV, where its cross-section for each volume is 39 μm² per μm³ and ε is −3.4 + 1.9i for the polarisation that absorbs most. The sphere's plasmon needs ε₁ near −3.5 and a small ε₂.", "From 0.83 eV to 1.08 eV the crystal is hyperbolic: ε₁ is negative for one polarisation and positive for another, and in both larger in size than ε₂. The loss matters least at 0.90 eV, where ε is −7.7 + 2.7i across c and 3.4 + 1.1i along c. Its lower end is set by the positive ε₁, and just beyond it ε is 1.4 + 1.4i along c. Its upper end is set by the negative ε₁, and just beyond it ε is −1.4 + 1.5i across c."]}, "run_times": {"this_property": ["r²SCAN single point with independent-particle optics (16 atoms, 320 k-points, 204 bands, k·p interpolation between the k-points): 3.8 min on 4 vCPUs (AMD EPYC)."]}}